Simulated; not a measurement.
{"title": "Te in place of Si, by its depth in Si(001)-2×1, with its top layer of P", "sort": "surface segregation", "process": "epitaxy on Si from the vapour, or its doping, pretreatment or contamination", "equation": "Te (deep) + Si (shallow) → Te (shallow) + Si (deep)", "surface": "Si(001)-2×1, with its top layer of P: rows of dimers, eight to a cell. It is clean.", "series": [{"series": "surface segregation, as the dopant changes (crystal: Si; face: (001)-2×1; cover: none; top layers: with its top layer of P; where the dopant replaces only Si, whose outermost layer is the buried second one)", "what_changes": "the dopant", "here": "Te"}, {"series": "surface segregation, as the top layers change (dopant: Te; crystal: Si; face: (001)-2×1; cover: none)", "what_changes": "the top layers", "here": "with its top layer of P, where the dopant replaces only Si, whose outermost layer is the buried second one"}], "method": {"slab": "The slab has 14 atomic layers, and was built at the bulk's r²SCAN+rVV10 lattice constants. Its lowest two layers are held, as is the underside's ending of H. The top's reconstruction and cover were chosen, and weren't tested against others. The dopant was relaxed from the lattice's sites, and from those with four neighbours in the lattice also with one bond stretched. No other form, such as an interstitial, was searched for. For this record DFT relaxed all but the 64 held atoms of the slab's 256 (Si₂₀₇P₁₆H₃₂Te), in a periodic cell of 15.37 by 15.37 Å at 90° (2.36 nm²) that is 32.5 Å high.", "dft": "Plane-wave PAW DFT in our DFT code, with a cutoff of 510 eV (around which the plane waves fade out), the single k-point (0.25, 0.25), Gaussian smearing of 0.02 eV and a dipole correction. Structures were converged on r²SCAN+rVV10's own forces, to 0.03 eV/Å unless a doubt says otherwise, by our optimiser, in which a learned potential only chooses the next point. Each energy is then a single point with a search for lower electronic states, magnetic ones included. The values in HSE06-D3(BJ), rev-vdW-DF2 and RPBE are such single points on r²SCAN+rVV10's structures, and not those methods' own minima or saddles. RPBE has no dispersion term, so can put a state that dispersion binds, as it does a large adsorbed molecule, far too high.", "search": "Each slab was relaxed by DFT from the built lattice, with no search for rebuilt forms, so a lower form may exist."}, "known_errors": ["This sort of step missed our check against measurements. Against 6 measured segregation enthalpies on Si(001) and Ge(001), r²SCAN+rVV10 was off by 0.29 eV on average (53% of their mean size), and too low in 4. On the same structures the error was 0.30 eV (53%) in HSE06-D3(BJ), 0.26 eV (47%) in rev-vdW-DF2, 0.28 eV (51%) in RPBE. Of 9 differences over 0.3 eV between those cases, r²SCAN+rVV10 had the right sign in 8, and was off by 0.39 eV (72%) on average. The references are all one laboratory's, from growth that may not have reached equilibrium, and no compound was checked.", "On our structures, mostly of non-metals, VASP's single points repeated 133 of r²SCAN+rVV10's barriers to 0.008 eV on average (1% of their mean size), and 159 reaction energies to 0.012 eV (1%). A finer k-mesh moved such values by under 0.01 eV on average (under 1%), and by 0.17 eV at most.", "Segregation energies can depend more on the k-mesh than that average, where the dopant gives a carrier. A dopant can also give its carrier to the surface's own states, and its energy then needn't have levelled off by the deep reference's layer.", "Energies are electronic ones, extrapolated to no smearing, with no zero-point, thermal or entropy terms and no spin–orbit coupling. They hold for this slab and coverage, and the slab's size wasn't varied for this case."], "doubts": ["Some of these results are doubtful; see the notes after them."], "values": [{"quantity": "segregation energy to the second atomic layer", "definition": "The neutral slab's energy with the Te atom there, less that with it in the ninth atomic layer, so it's negative where the shallower site is favoured. There is one Te atom to 236 Å² of the face, so neither state is the dilute bulk's.", "eV": {"r²SCAN+rVV10": -1.25, "HSE06-D3(BJ)": -1.26, "rev-vdW-DF2": -1.19, "RPBE": -1.21}, "agreement": "The slab's 3 methods with dispersion agree on the sign, and span 0.07 eV, or 6% of r²SCAN+rVV10's value. RPBE, without dispersion, has the same sign as r²SCAN+rVV10."}, {"quantity": "segregation energy to the third atomic layer (between the dimer rows)", "definition": "As for the value before, at this site.", "eV": {"r²SCAN+rVV10": -0.32, "HSE06-D3(BJ)": -0.32, "rev-vdW-DF2": -0.29, "RPBE": -0.31}, "agreement": "The slab's 3 methods with dispersion agree on the sign, and span 0.03 eV, or 9% of r²SCAN+rVV10's value. RPBE, without dispersion, has the same sign as r²SCAN+rVV10."}, {"quantity": "segregation energy to the third atomic layer (under a dimer row)", "definition": "As for the value before, at this site.", "eV": {"r²SCAN+rVV10": 0.0, "HSE06-D3(BJ)": -0.14, "rev-vdW-DF2": -0.08, "RPBE": -0.07}, "agreement": "The slab's 3 methods with dispersion span 0.14 eV."}, {"quantity": "segregation energy to the fourth atomic layer (between the dimer rows)", "definition": "As for the value before, at this site.", "eV": {"r²SCAN+rVV10": -0.34, "HSE06-D3(BJ)": -0.45, "rev-vdW-DF2": -0.33, "RPBE": -0.33}, "agreement": "The slab's 3 methods with dispersion agree on the sign, and span 0.12 eV, or 35% of r²SCAN+rVV10's value. RPBE, without dispersion, has the same sign as r²SCAN+rVV10."}, {"quantity": "segregation energy to the fourth atomic layer (under a dimer row)", "definition": "As for the value before, at this site.", "eV": {"r²SCAN+rVV10": 0.12, "HSE06-D3(BJ)": -0.05, "rev-vdW-DF2": 0.23, "RPBE": 0.33}, "agreement": "The slab's 3 methods with dispersion disagree on the sign, and span 0.28 eV, or 233% of r²SCAN+rVV10's value. RPBE, without dispersion, has the same sign as r²SCAN+rVV10."}, {"quantity": "segregation energy to the sixth atomic layer", "definition": "As for the value before, at this site.", "eV": {"r²SCAN+rVV10": -0.02, "HSE06-D3(BJ)": -0.03, "rev-vdW-DF2": -0.01, "RPBE": -0.01}, "agreement": "The slab's 3 methods with dispersion agree on the sign, and span 0.02 eV."}], "notes": ["HSE06-D3(BJ)'s values are less sure, since the program warned of the state “Te in the third atomic layer (between the dimer rows)”, the state “Te in the fourth atomic layer (between the dimer rows)” and the state “Te in the fourth atomic layer (under a dimer row)” (gap may close, dispersion reference change)."], "states": {"about": "All of these are r²SCAN+rVV10's, unless a key names another method. An atom's number is its place in the cell, and a bonded neighbour is any atom within about 1.3 times the sum of the covalent radii, which at a saddle can be a mere contact. Bader's charges are left out where their basins were doubtful, and on a slab with covalent bonds between like atoms, where their signs can mislead. Löwdin's are on another scale, and are too positive by the electrons that their orbitals miss, as their mean shows. A slab's gap and edges are those of the whole thin slab at its k-points, surface states and underside included, so they aren't the material's own. Those points omit Γ, so they can overstate even the slab's gap, and serve only to compare states. The dipole is the whole cell's, and is positive where its positive end is on top.", "each": [{"state": "Te in the second atomic layer", "formula": "Si₂₀₇P₁₆H₃₂Te", "forms_relaxed_by_dft": 5, "bonded_neighbours_Å": {"Te23": "Si39 2.63, Si38 2.67, P11 2.86, P7 2.86"}, "loewdin_charges_e": {"Te23": 0.37, "mean of all atoms": 0.04}, "gap_eV": {"r²SCAN+rVV10": 0.86, "HSE06-D3(BJ)": 1.14}, "band_edges_from_the_vacuum_eV": {"r²SCAN+rVV10": {"highest_filled": -5.51, "lowest_empty": -4.65}, "HSE06-D3(BJ)": {"highest_filled": -5.62, "lowest_empty": -4.48}}, "dipole_e_Å": -1.12, "positions_Å": "P7 8.72 3.36 24.80; P11 8.72 8.17 24.79; Te23 7.67 5.77 23.65; Si38 5.60 5.77 21.96; Si39 9.60 5.76 21.86"}, {"state": "Te in the third atomic layer (between the dimer rows)", "formula": "Si₂₀₇P₁₆H₃₂Te", "forms_relaxed_by_dft": 3, "bonded_neighbours_Å": {"Te38": "Si54 2.70, Si58 2.71, Si22 2.75, Si23 2.75"}, "loewdin_charges_e": {"Te38": 0.29, "mean of all atoms": 0.04}, "gap_eV": {"r²SCAN+rVV10": 0.32, "HSE06-D3(BJ)": 0.46}, "band_edges_from_the_vacuum_eV": {"r²SCAN+rVV10": {"highest_filled": -4.95, "lowest_empty": -4.63}, "HSE06-D3(BJ)": {"highest_filled": -4.92, "lowest_empty": -4.47}}, "dipole_e_Å": -1.08, "positions_Å": "Si22 3.28 5.77 23.44; Si23 8.25 5.76 23.44; Te38 5.77 5.77 22.26; Si54 5.77 3.64 20.58; Si58 5.76 7.89 20.58"}, {"state": "Te in the third atomic layer (under a dimer row)", "formula": "Si₂₀₇P₁₆H₃₂Te", "forms_relaxed_by_dft": 3, "bonded_neighbours_Å": {"Te39": "Si59 2.55, Si55 2.55, Si24 2.57"}, "loewdin_charges_e": {"Te39": 0.35, "mean of all atoms": 0.04}, "gap_eV": {"r²SCAN+rVV10": 0.78, "HSE06-D3(BJ)": 1.09}, "band_edges_from_the_vacuum_eV": {"r²SCAN+rVV10": {"highest_filled": -5.5, "lowest_empty": -4.72}, "HSE06-D3(BJ)": {"highest_filled": -5.65, "lowest_empty": -4.56}}, "dipole_e_Å": -1.23, "positions_Å": "Si24 11.33 5.77 23.33; Te39 9.28 5.77 21.78; Si55 9.62 3.73 20.29; Si59 9.62 7.80 20.29"}, {"state": "Te in the fourth atomic layer (between the dimer rows)", "formula": "Si₂₀₇P₁₆H₃₂Te", "forms_relaxed_by_dft": 3, "bonded_neighbours_Å": {"Te58": "Si75 2.62, Si74 2.63, Si42 2.64"}, "loewdin_charges_e": {"Te58": 0.27, "mean of all atoms": 0.04}, "gap_eV": {"r²SCAN+rVV10": 0.67, "HSE06-D3(BJ)": 0.93}, "band_edges_from_the_vacuum_eV": {"r²SCAN+rVV10": {"highest_filled": -5.42, "lowest_empty": -4.75}, "HSE06-D3(BJ)": {"highest_filled": -5.52, "lowest_empty": -4.59}}, "dipole_e_Å": -1.25, "positions_Å": "Si42 5.77 9.71 22.24; Te58 5.77 7.52 20.76; Si74 3.78 7.72 19.06; Si75 7.75 7.72 19.06"}, {"state": "Te in the fourth atomic layer (under a dimer row)", "formula": "Si₂₀₇P₁₆H₃₂Te", "forms_relaxed_by_dft": 3, "bonded_neighbours_Å": {"Te59": "Si43 2.55, Si39 2.55, Si75 2.65, Si76 2.65"}, "loewdin_charges_e": {"Te59": 0.4, "mean of all atoms": 0.04}, "gap_eV": {"r²SCAN+rVV10": 0.23, "HSE06-D3(BJ)": 0.34}, "band_edges_from_the_vacuum_eV": {"r²SCAN+rVV10": {"highest_filled": -4.82, "lowest_empty": -4.59}, "HSE06-D3(BJ)": {"highest_filled": -4.75, "lowest_empty": -4.41}}, "dipole_e_Å": -1.01, "positions_Å": "Si39 9.61 5.61 21.76; Si43 9.61 9.76 21.76; Te59 9.61 7.69 20.28; Si75 7.24 7.69 19.08; Si76 11.97 7.69 19.08"}, {"state": "Te in the sixth atomic layer", "formula": "Si₂₀₇P₁₆H₃₂Te", "forms_relaxed_by_dft": 3, "bonded_neighbours_Å": {"Te87": "Si102 2.62, Si71 2.66, Si75 2.67, Si103 2.75"}, "loewdin_charges_e": {"Te87": 0.31, "mean of all atoms": 0.04}, "gap_eV": {"r²SCAN+rVV10": 0.21, "HSE06-D3(BJ)": 0.32}, "band_edges_from_the_vacuum_eV": {"r²SCAN+rVV10": {"highest_filled": -4.87, "lowest_empty": -4.67}, "HSE06-D3(BJ)": {"highest_filled": -4.81, "lowest_empty": -4.48}}, "dipole_e_Å": -1.05, "positions_Å": "Si71 7.58 3.61 19.39; Si75 7.57 7.95 19.41; Te87 7.65 5.78 17.86; Si102 5.54 5.77 16.31; Si103 9.91 5.76 16.30"}, {"state": "Te in the ninth atomic layer", "formula": "Si₂₀₇P₁₆H₃₂Te", "forms_relaxed_by_dft": 3, "bonded_neighbours_Å": {"Te139": "Si122 2.64, Si151 2.66, Si155 2.66, Si123 2.73"}, "loewdin_charges_e": {"Te139": 0.31, "mean of all atoms": 0.04}, "gap_eV": {"r²SCAN+rVV10": 0.25, "HSE06-D3(BJ)": 0.37}, "band_edges_from_the_vacuum_eV": {"r²SCAN+rVV10": {"highest_filled": -4.93, "lowest_empty": -4.68}, "HSE06-D3(BJ)": {"highest_filled": -4.86, "lowest_empty": -4.5}}, "dipole_e_Å": -1.18, "positions_Å": "Si122 5.55 7.69 15.26; Si123 9.94 7.68 15.42; Te139 7.75 7.69 13.79; Si151 7.69 5.53 12.25; Si155 7.68 9.86 12.24"}]}, "notes_on_the_results": {"doubts": ["As DFT relaxed the state “Te in the fourth atomic layer (between the dimer rows)”, Si38–Te58 parted.", "The slab is bonded otherwise in the state “Te in the fourth atomic layer (between the dimer rows)” than in “Te in the ninth atomic layer” (Si38–Te58 parted), so the energy between them includes that rebuilding."]}, "run_times": ["r²SCAN+rVV10 relaxation in our DFT code, with the learned potential PET-MAD choosing the steps, 23 runs (256 atoms): 223 to 1,470 s each on 16 vCPUs (AMD EPYC, Intel Xeon).", "r²SCAN+rVV10 single point in our DFT code, with a search for lower electronic states, 22 runs (256 atoms): 402 to 1,452 s each on 16 vCPUs (AMD EPYC, AMD EPYC 9755, Intel Xeon, Intel Xeon 6975P-C, Intel Xeon Platinum 8259CL).", "a run of our DFT code that needed more memory (256 atoms): 315 s on 16 vCPUs (Intel Xeon 6975P-C).", "r²SCAN+rVV10 single point in our DFT code, with a search for lower electronic states (256 atoms): 236 s on 32 vCPUs (AMD EPYC).", "rev-vdW-DF2 single point in our DFT code, with a search for lower electronic states, 7 runs (256 atoms): 159 to 623 s each on 16 vCPUs (AMD EPYC, Intel Xeon).", "RPBE single point in our DFT code, with a search for lower electronic states, 7 runs (256 atoms): 130 to 302 s each on 16 vCPUs (AMD EPYC, Intel Xeon).", "HSE06-D3(BJ) single point in our DFT code, with a search for lower electronic states, 7 runs (256 atoms): 35 to 43 s each on one H100."]}